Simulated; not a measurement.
{"material": "amorphous SiO₂/largely crystalline HfO₂ with an oxide layer of 75% Po and 25% Lu", "family": "dipole layers between amorphous silica and largely crystalline hafnia", "design": {"dopant": "Lu", "codopant": "Po", "share": 75}, "added_cations_1e14_per_cm2": {"Lu": 1.81, "Po": 5.44}, "method": "Learned potentials made this structure. NEP89 quenched the two films, and PET-MAD relaxed them, and then, with every mass set to 25 u, melted the middle of the stack at 5000 K, held it at 3200 K for 4.5 ps, cooled it to 1400 K in 9 ps and then to 100 K, and relaxed it. r²SCAN at 500 eV (PAW, Γ point, dipole correction) then relaxed it for up to 12 steps, towards 0.12 eV/Å. Atoms tagged 0 stayed where the potentials put them, and those tagged 2 moved as one body. The undoped stacks' and crystalline oxides' values were calculated beforehand in the DFT code, with the same PAW files. A threshold shift is the vacuum step of a blank, which is the same stack with a layer of HfO₂, less this stack's.", "check_against_measurements": "This method missed its check: for six elements, differences between mean shifts were 0.32 V off, where 0.25 was allowed and predicting no change gives 0.44. That supports a large change's direction, and not its size. The other quantities are unchecked. No measured shift was compared for Lu. No measured shift was compared for Po.", "limits": "There is no silicon channel, gate metal or fixed charge, and the layer was put at the interface by hand. The potentials have no explicit long-range electrostatics. PET-MAD's energies favour large dipoles more than r²SCAN's do, so it probably exaggerates differences between layers. The slab's free faces can set its gap. The melt's height is fixed by an assumed volume for each oxide, which the added thickness mostly repeats.", "note": "This is one small glass. Its step scatters from glass to glass by 0.6 to 1.2 V, depending on the layer, so only the mean of many is a prediction. A state's shares are as the DFT code divides it among the atoms, and another division would give other shares.", "zero_of_the_shifts": "The blank only adds HfO₂ to HfO₂, which should shift nothing, yet its vacuum step lies 0.26 ± 0.05 V from that of the stack with no layer, for an unknown cause. So the zero of these shifts is unsure by about that much, and those from the blank were mostly more negative than the measured ones.", "threshold_shift_of_all_cells_V": {"mean": -0.796, "standard_error": 0.071, "cells": 125, "mean_from_the_stack_with_no_layer": -0.527}, "r2SCAN": {"vacuum_step_hafnia_less_silica_eV": -1.591, "slab_gap_eV": 3.082, "highest_filled_state_shares": {"O": 0.92, "Si": 0.04, "Hf": 0.0, "Po": 0.0, "Lu": 0.04}, "lowest_empty_state_shares": {"O": 0.49, "Si": 0.01, "Hf": 0.01, "Po": 0.49, "Lu": 0.01}, "threshold_shift_V": -0.412, "largest_force_left_eV_per_angstrom": 0.439, "dopants": {"Lu": {"effective_coordination_number": 5.16, "oxygen_bond_angstrom": 2.21, "share_of_its_oxygens_on_Si": 0.5, "share_of_its_oxygens_on_Hf": 0.33}, "Po": {"effective_coordination_number": 4.06, "oxygen_bond_angstrom": 2.123, "share_of_its_oxygens_on_Si": 0.53, "share_of_its_oxygens_on_Hf": 0.24}}, "Si_O_Si_bridges": 39, "oxygens_on_one_Si": 18, "O_O_bonds": 0}, "structure_from_the_learned_potentials": {"cell_angstrom": [10.5, 10.5, 30.0], "elements": "O O Si O Si Si Si O O O O Si O O O O O O O Si O Si O Si O Si Si O O Si O Si O O O O O Si O O Si O Si Si O O Si O O O O Si Si O O O Si O Si O O O O O O O O Si O Si Si O Hf O O Hf O Hf O O Hf O Hf O O O O O Hf Hf O O Hf O O O O Hf O O Hf O O O O O O O Hf Hf O O O O Hf O Hf O Hf Hf O O Hf Hf Hf O O Hf O O Hf O Hf O O O O Hf O Hf O O O O Po O Po O O O O Po Po O Po O Lu O O Lu O O Po O O O O", "tags": "01110001101101101001010101101101101111000100010111111011000110001001110122111111122221211221121121211211112212212122222112221121222221112211212111111111111111111111111", "positions_angstrom": [[1.367, 3.552, 9.16], [3.513, 4.726, 10.293], [6.959, 4.81, 9.745], [4.729, 3.366, 12.112], [2.68, 0.043, 7.364], [1.785, 3.06, 7.663], [7.221, 2.867, 6.048], [4.383, 9.274, 13.293], [8.87, 8.519, 10.884], [1.906, 1.447, 7.596], [6.302, 9.04, 11.459], [4.793, 9.586, 11.755], [5.672, 4.278, 8.751], [9.267, 7.706, 16.568], [9.677, 5.66, 15.266], [3.459, 10.0, 8.71], [5.009, 9.361, 17.196], [0.466, 3.497, 6.738], [2.461, 7.602, 8.69], [1.153, 2.015, 16.074], [6.526, 1.433, 5.647], [8.512, 6.242, 16.168], [8.234, 2.994, 7.4], [7.627, 9.546, 10.667], [9.153, 5.465, 6.67], [4.598, 4.905, 11.489], [9.31, 0.798, 12.194], [6.089, 9.77, 6.881], [8.029, 0.468, 11.271], [6.72, 3.612, 14.324], [8.081, 5.749, 8.989], [10.489, 8.892, 10.978], [1.269, 4.809, 11.518], [5.876, 3.805, 6.261], [0.076, 3.131, 15.545], [0.852, 7.84, 11.772], [6.008, 5.494, 10.904], [2.106, 3.887, 10.555], [10.291, 7.312, 7.984], [7.688, 7.738, 7.459], [4.943, 3.433, 7.572], [5.427, 2.782, 15.026], [8.811, 6.591, 7.791], [9.366, 3.856, 6.518], [3.839, 0.305, 6.217], [4.033, 6.022, 12.552], [5.399, 0.698, 6.613], [2.565, 2.395, 11.106], [9.52, 4.382, 13.165], [5.92, 4.988, 13.94], [3.822, 8.621, 10.846], [10.444, 4.443, 14.549], [8.647, 3.491, 12.12], [5.242, 8.067, 8.671], [8.002, 3.94, 10.686], [0.043, 10.299, 11.862], [3.756, 8.474, 9.242], [8.5, 3.417, 5.129], [6.584, 8.789, 8.048], [7.347, 2.977, 12.984], [1.454, 4.952, 14.306], [1.533, 9.385, 7.068], [3.312, 3.668, 7.361], [7.314, 9.8, 9.097], [4.622, 0.673, 11.411], [0.505, 9.265, 9.461], [5.182, 1.82, 7.804], [0.059, 7.638, 17.573], [9.699, 2.294, 11.814], [3.832, 1.991, 12.028], [1.046, 8.33, 8.247], [3.342, 1.514, 13.508], [8.317, 9.769, 23.337], [4.819, 0.705, 24.864], [0.936, 8.999, 17.516], [1.422, 0.218, 19.104], [1.375, 9.529, 21.118], [4.819, 5.43, 19.438], [7.151, 6.708, 15.494], [4.788, 9.448, 21.062], [9.944, 3.035, 20.67], [10.064, 5.637, 23.056], [1.312, 4.518, 23.341], [3.067, 0.381, 23.052], [3.065, 5.629, 23.046], [7.034, 9.304, 14.85], [10.067, 0.386, 23.044], [3.24, 10.158, 15.638], [1.421, 5.584, 19.346], [6.567, 7.105, 24.438], [1.315, 0.703, 24.865], [5.468, 1.404, 17.567], [4.868, 0.004, 19.054], [1.312, 3.145, 24.815], [8.467, 2.336, 18.973], [6.616, 4.227, 19.255], [4.812, 3.147, 24.819], [8.284, 5.677, 19.486], [3.064, 3.103, 22.859], [6.738, 9.491, 19.23], [6.759, 2.963, 20.819], [8.314, 5.957, 24.871], [0.919, 0.789, 14.988], [1.285, 4.221, 21.229], [3.256, 6.72, 19.06], [1.003, 1.802, 20.397], [10.065, 8.36, 22.858], [6.566, 8.358, 22.854], [6.522, 8.084, 20.72], [10.066, 7.107, 24.443], [4.816, 5.956, 24.86], [4.786, 6.843, 21.032], [10.067, 3.11, 22.857], [8.314, 4.365, 21.204], [3.067, 7.102, 24.434], [3.066, 8.354, 22.85], [10.068, 1.853, 24.439], [6.568, 0.386, 23.047], [6.567, 1.851, 24.442], [2.844, 2.893, 20.712], [8.429, 1.721, 21.326], [8.317, 0.704, 24.865], [1.316, 9.768, 23.336], [3.066, 1.852, 24.443], [10.055, 8.408, 20.749], [4.793, 3.962, 21.086], [8.316, 8.399, 24.811], [3.111, 8.094, 20.664], [4.815, 8.397, 24.808], [8.318, 3.145, 24.813], [4.816, 4.514, 23.34], [6.567, 5.633, 23.049], [8.316, 4.52, 23.343], [3.062, 9.38, 19.028], [3.319, 1.297, 19.609], [8.282, 9.531, 21.28], [1.318, 8.397, 24.809], [4.817, 9.768, 23.336], [6.101, 1.286, 20.117], [8.11, 0.437, 19.75], [1.318, 5.956, 24.866], [8.35, 7.075, 20.964], [6.561, 3.107, 22.862], [6.467, 6.704, 19.199], [3.892, 4.167, 15.584], [7.676, 0.8, 16.473], [5.802, 7.068, 14.008], [4.353, 6.877, 15.379], [9.944, 10.066, 19.43], [10.114, 4.592, 19.334], [1.089, 6.387, 17.456], [5.548, 0.287, 15.803], [2.999, 8.231, 16.506], [1.272, 7.024, 20.74], [2.262, 10.166, 13.8], [2.669, 2.649, 16.211], [1.893, 6.334, 12.781], [4.924, 4.477, 17.297], [1.923, 8.132, 14.708], [7.076, 3.118, 17.389], [8.24, 5.365, 17.483], [8.849, 0.677, 13.738], [8.848, 10.034, 15.401], [2.939, 4.227, 19.245], [0.92, 1.38, 17.551], [7.756, 3.699, 15.512], [9.811, 7.302, 19.001]]}, "structure_after_r2SCAN": {"cell_angstrom": [10.5, 10.5, 30.0], "elements": "O O Si O Si Si Si O O O O Si O O O O O O O Si O Si O Si O Si Si O O Si O Si O O O O O Si O O Si O Si Si O O Si O O O O Si Si O O O Si O Si O O O O O O O O Si O Si Si O Hf O O Hf O Hf O O Hf O Hf O O O O O Hf Hf O O Hf O O O O Hf O O Hf O O O O O O O Hf Hf O O O O Hf O Hf O Hf Hf O O Hf Hf Hf O O Hf O O Hf O Hf O O O O Hf O Hf O O O O Po O Po O O O O Po Po O Po O Lu O O Lu O O Po O O O O", "tags": "01110001101101101001010101101101101111000100010111111011000110001001110122111111122221211221121121211211112212212122222112221121222221112211212111111111111111111111111", "positions_angstrom": [[1.367, 3.552, 9.16], [3.483, 4.715, 10.266], [6.937, 4.832, 9.751], [4.646, 3.423, 12.16], [2.68, 0.043, 7.364], [1.785, 3.06, 7.663], [7.221, 2.867, 6.048], [4.315, 9.359, 13.266], [8.856, 8.658, 10.94], [1.906, 1.447, 7.596], [6.294, 9.226, 11.507], [4.745, 9.69, 11.742], [5.672, 4.278, 8.751], [9.17, 7.849, 16.37], [9.789, 5.616, 15.471], [3.459, 10.0, 8.71], [4.752, 9.514, 17.212], [0.466, 3.497, 6.738], [2.461, 7.602, 8.69], [1.034, 1.999, 15.929], [6.526, 1.433, 5.647], [8.461, 6.352, 15.973], [8.234, 2.994, 7.4], [7.612, 9.675, 10.667], [9.153, 5.465, 6.67], [4.532, 4.94, 11.477], [9.242, 0.889, 12.187], [6.089, 9.77, 6.881], [8.051, 0.644, 11.124], [6.591, 3.786, 14.37], [8.081, 5.749, 8.989], [10.467, 9.03, 10.984], [1.193, 4.962, 11.427], [5.876, 3.805, 6.261], [-0.03, 3.089, 15.34], [0.838, 8.044, 11.853], [5.965, 5.509, 10.911], [2.044, 3.958, 10.557], [10.291, 7.312, 7.984], [7.688, 7.738, 7.459], [4.943, 3.433, 7.572], [5.359, 2.885, 15.085], [8.811, 6.591, 7.791], [9.366, 3.856, 6.518], [3.839, 0.305, 6.217], [3.938, 6.084, 12.49], [5.399, 0.698, 6.613], [2.429, 2.498, 11.224], [9.441, 4.627, 13.17], [5.661, 5.095, 14.073], [3.836, 8.657, 10.842], [10.418, 4.497, 14.517], [8.582, 3.64, 12.192], [5.242, 8.067, 8.671], [7.978, 3.982, 10.715], [0.028, 10.475, 11.798], [3.756, 8.474, 9.242], [8.5, 3.417, 5.129], [6.584, 8.789, 8.048], [7.26, 3.175, 13.042], [1.447, 4.956, 14.258], [1.533, 9.385, 7.068], [3.312, 3.668, 7.361], [7.314, 9.8, 9.097], [4.507, 0.762, 11.376], [0.505, 9.265, 9.461], [5.182, 1.82, 7.804], [-0.117, 7.816, 17.472], [9.641, 2.421, 12.05], [3.734, 2.054, 12.069], [1.046, 8.33, 8.247], [3.287, 1.512, 13.529], [8.045, 9.977, 23.262], [4.547, 0.912, 24.789], [0.758, 9.17, 17.404], [1.174, 0.4, 19.049], [1.104, 9.74, 21.036], [4.565, 5.624, 19.39], [7.484, 6.786, 14.789], [4.528, 9.652, 20.992], [9.666, 3.262, 20.587], [9.792, 5.845, 22.98], [1.04, 4.726, 23.266], [2.795, 0.589, 22.977], [2.793, 5.836, 22.971], [6.768, 9.347, 15.04], [9.795, 0.594, 22.969], [3.067, 10.208, 15.586], [1.162, 5.768, 19.293], [6.295, 7.312, 24.362], [1.043, 0.911, 24.79], [5.185, 1.563, 17.512], [4.61, 0.198, 19.025], [1.04, 3.353, 24.74], [8.226, 2.541, 18.914], [6.365, 4.43, 19.166], [4.54, 3.354, 24.744], [8.013, 5.903, 19.346], [2.792, 3.31, 22.784], [6.492, 9.694, 19.172], [6.496, 3.182, 20.753], [8.042, 6.165, 24.796], [0.772, 0.749, 14.878], [1.005, 4.434, 21.142], [3.014, 6.913, 19.0], [0.727, 2.032, 20.272], [9.793, 8.568, 22.783], [6.294, 8.566, 22.779], [6.266, 8.288, 20.658], [9.794, 7.315, 24.368], [4.544, 6.163, 24.785], [4.519, 7.04, 20.985], [9.795, 3.318, 22.782], [8.045, 4.586, 21.111], [2.795, 7.31, 24.359], [2.794, 8.562, 22.775], [9.795, 2.061, 24.364], [6.296, 0.593, 22.972], [6.295, 2.059, 24.367], [2.566, 3.094, 20.642], [8.168, 1.94, 21.263], [8.045, 0.911, 24.79], [1.044, 9.976, 23.261], [2.794, 2.059, 24.368], [9.788, 8.609, 20.658], [4.53, 4.169, 21.01], [8.043, 8.606, 24.735], [2.85, 8.287, 20.61], [4.543, 8.604, 24.733], [8.046, 3.353, 24.737], [4.543, 4.721, 23.265], [6.295, 5.841, 22.974], [8.044, 4.728, 23.267], [2.804, 9.563, 18.968], [3.058, 1.482, 19.583], [8.026, 9.737, 21.207], [1.046, 8.605, 24.734], [4.545, 9.975, 23.261], [5.86, 1.498, 20.043], [7.856, 0.644, 19.7], [1.046, 6.164, 24.791], [8.103, 7.286, 20.843], [6.289, 3.314, 22.786], [6.177, 6.916, 19.148], [3.725, 4.216, 15.519], [7.422, 1.021, 16.399], [5.67, 7.185, 13.957], [4.383, 7.092, 15.476], [9.68, 10.257, 19.331], [9.836, 4.815, 19.223], [0.927, 6.575, 17.408], [5.279, 0.422, 15.782], [2.865, 8.316, 16.531], [1.003, 7.237, 20.655], [2.156, 10.146, 13.744], [2.552, 2.623, 16.048], [1.817, 6.432, 12.771], [4.664, 4.59, 17.24], [1.881, 8.14, 14.63], [6.772, 3.239, 17.334], [7.889, 5.749, 17.348], [8.598, 0.499, 13.626], [8.562, 10.15, 15.442], [2.673, 4.41, 19.173], [0.731, 1.472, 17.427], [7.635, 3.927, 15.543], [9.573, 7.532, 18.874]]}, "run_times": ["melt and quench of 2 cells with the learned potential PET-MAD, 64 runs (167 atoms): 2,198 to 5,566 s each on 4 vCPUs (AMD EPYC, Intel Xeon).", "r²SCAN relaxation, 126 runs (167 atoms): 464 to 2,508 s each on 16 vCPUs (AMD EPYC, Intel Xeon).", "HSE06 single point, 4 runs (167 atoms): 649 to 1,400 s each on 16 vCPUs (AMD EPYC, Intel Xeon)."]}